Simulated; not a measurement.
{"formula": "Sr14Al8Ge3", "space_group": "R-3", "property": "relaxed structure and formation energy", "method": {"name": "r²SCAN", "program": "dft", "known_error": "On alloys and other crystals with few anions or none in our tests, it missed measured formation enthalpies by 0.05 eV per atom and volumes by 1.5% on average. Its competing phases and elements may have used one too. Put on one zero, their energies agreed within 0.13 meV per atom in nine of ten, but about one magnetic run in fifty ended in another state."}, "notes": ["A learned potential took the relaxation's first steps, and DFT finished it. No distortion of lower symmetry was looked for, except any that an order of spins or orbitals brings, so the crystal may be unstable against one.", "The hull is built from a list of measured and predicted phases of these elements, in the same method. Most of those were relaxed by a learned potential and then loosely by DFT, which in a few left the potential's cell as it was.", "A label such as Sr1 counts that element's sites, in the structure's order.", "The formation energy is relative to fcc Sr (ferromagnetic in r²SCAN, unlike the real metal; the moments lower it by about 8 meV per atom), fcc Al and diamond Ge.", "Our list of phases has no other structure of this formula, so none was compared."], "caution": "Some of these results are doubtful; see the notes after them.", "structure": {"cell": {"a": 11.991, "c": 39.967}, "sites": [["Sr", "3a", 0, 0, 0], ["Sr", "3b", 0, 0, 0.5], ["Sr", "6c", 0, 0, 0.0903], ["Sr", "18f", 0.0027, 0.4938, 0.3032], ["Sr", "18f", 0.0117, 0.3705, 0.7856], ["Sr", "18f", 0.0211, 0.7309, 0.7841], ["Sr", "18f", 0.0902, 0.8748, 0.2896], ["Al", "6c", 0, 0, 0.2231], ["Al", "6c", 0, 0, 0.3598], ["Al", "18f", 0.0137, 0.8781, 0.1677], ["Al", "18f", 0.0582, 0.91, 0.4156], ["Ge", "18f", 0.0552, 0.535, 0.6161]], "relaxed_in": "r²SCAN", "before_relaxation": {"source": "a measured one from the Crystallography Open Database", "space_group": "R-3", "cell": {"a": 11.966, "c": 40.103}, "sites": [["Sr", "3a", 0, 0, 0], ["Sr", "3b", 0, 0, 0.5], ["Sr", "6c", 0, 0, 0.0904], ["Sr", "18f", 0.0024, 0.4944, 0.3033], ["Sr", "18f", 0.0087, 0.37, 0.7854], ["Sr", "18f", 0.0221, 0.7299, 0.7843], ["Sr", "18f", 0.0941, 0.8772, 0.29], ["Al", "6c", 0, 0, 0.2235], ["Al", "6c", 0, 0, 0.3594], ["Al", "18f", 0.0154, 0.8783, 0.1677], ["Al", "18f", 0.0558, 0.9071, 0.4155], ["Ge", "18f", 0.0541, 0.5336, 0.6162]]}}, "values": {"formation_energy_eV_per_atom": -0.408, "energy_above_hull_meV_per_atom": 0, "cohesive_energy_eV_per_atom": 3.03, "band_gap_eV": 0.17, "gap_is_direct": false, "least_direct_gap_eV": 0.21, "density_g_per_cm3": 3.32, "volume_Å3_per_atom": 33.18, "magnetic_order": "none", "dimensions_of_bonding": 3, "is_polar": false, "nearest_neighbours_Å": {"Al–Al": 2.68, "Sr–Ge": 3.25, "Sr–Al": 3.32}, "neighbours": {"Sr1": "6 Ge at 3.53 Å and 8 Sr (2 at 3.61 and 6 at 3.69 Å)", "Sr2": "6 Al at 3.71 Å and 6 Sr at 4.37 Å", "Sr3": "3 Ge at 3.30 Å, 3 Al at 3.46 Å and 4 Sr (1 at 3.61 and 3 at 3.89 Å)", "Sr4": "3 Ge (1 at 3.28, 1 at 3.32 and 1 at 3.35 Å), 3 Al (1 at 3.44, 1 at 3.45 and 1 at 3.83 Å) and 10 Sr at 3.69 to 4.42 Å", "Sr5": "6 Al (3 at 3.32 to 3.56 and 3 at 3.99 to 4.39 Å), 1 Ge at 3.39 Å and 8 Sr at 3.66 to 4.37 Å", "Sr6": "1 Ge at 3.27 Å, 5 Al at 3.37 to 3.53 Å and 7 Sr at 3.65 to 4.33 Å", "Sr7": "2 Ge at 3.25 and 3.77 Å, 3 Al (1 at 3.48, 1 at 3.53 and 1 at 3.60 Å) and 9 Sr at 3.65 to 4.42 Å", "Al1, Al2 and Al4": "3 Al at 2.69 to 2.72 Å and 6 Sr at 3.32 to 3.83 Å", "Al3": "3 Al (2 at 2.68 and 1 at 2.70 Å) and 7 Sr (6 at 3.37 to 3.56 and 1 at 3.99 Å)", "Ge": "9 Sr at 3.25 to 3.77 Å"}, "lowest_mixture_of_other_formulas": [{"formula": "Sr8Al7", "space_group": "P2_13", "share_of_atoms": 0.4, "formation_energy_eV_per_atom": -0.244, "structure_is_from": "the Materials Project"}, {"formula": "Sr2Ge", "space_group": "Pnma", "share_of_atoms": 0.36, "formation_energy_eV_per_atom": -0.649, "structure_is_from": "the Materials Project"}, {"formula": "Sr4Al5", "space_group": "P6_3/mmc", "share_of_atoms": 0.24, "formation_energy_eV_per_atom": -0.282, "structure_is_by_analogy": true}], "energy_above_that_mixture_meV_per_atom": -9}, "measured": ["Measured at an unlisted temperature: a = 11.966 Å and c = 40.103 Å (Zeitschrift für Naturforschung B 62, 1227, 2007; COD 7221522). The relaxed volume is 0.1% larger. In the measured cell, the relaxed fractional coordinates put every atom within 0.05 Å of its measured place.", "Measured: volume 33.15 Å³/atom (diffraction)."], "notes_on_the_results": {"notes": ["With a gap as narrow as this crystal's, r²SCAN can put the wrong valley lowest, as it does in Ge.", "The relaxed crystal is itself among the listed phases, one from the Materials Project, and the Materials Project or the COD lists a sample in its space group.", "No moments survive from a start with parallel spins.", "The band gap is indirect, from Γ to a point near k = (0, 0, 1). At their nearest, the two edges' k-points lie 0.16 Å⁻¹ apart. The least direct gap lies at Γ. Here k is in the reciprocal axes of the conventional cell.", "In r²SCAN, a gap as narrow as this crystal's is often half the real one, or less."]}, "run_times": {"relaxation_and_ground_state": ["The learned potential PET-MAD, first guess at the structure, which DFT may not use (50 atoms): 10 s on 4 vCPUs (Intel Xeon).", "r²SCAN single point, 3 runs (50 atoms): from 9 s (16 k-points, light settings) to 2.0 min (2×2×2 k-mesh, spin-polarised) on 16 vCPUs, summing to 2.5 min.", "r²SCAN relaxation, 3 runs (50 atoms): from 17 s (25 k-points, 2 steps) to 46 s (25 k-points, 5 steps) on 16 vCPUs (AMD EPYC), summing to 92 s.", "r²SCAN single point with band energies, 2 runs (50 atoms, 16 k-points): 30 s (bands at 13 k-points) and 98 s (bands at 35 k-points) on 16 vCPUs.", "Together these used 99 vCPU-minutes."]}}